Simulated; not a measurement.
{"material": "A free film of antipolar orthorhombic (Pbca) HfO2 with (100) faces, 5 layers of cations thick, at its crystal's own lattice, bare", "series": ["A free film of HfO2 with faces that come from the fluorite cube's {100}, 5 layers of cations thick, at its crystal's own lattice, bare. What changes is the phase and its face.", "A free film of antipolar orthorhombic (Pbca) HfO2 with (100) faces, at its crystal's own lattice, bare. What changes is the thickness.", "A free film of a compound in the phase antipolar orthorhombic (Pbca) with (100) faces, 5 layers of cations thick, at its crystal's own lattice, bare. What changes is the compound."], "method": "Plane-wave PAW DFT in VASP 6.6.1, with static nuclei and a 600 eV cutoff, on a neutral periodic film of Hf10O20 with 14 Å of vacuum and a dipole correction. It was cut from the crystal's r²SCAN+rVV10 structure (indexed on a cell of 9.976, 5.215 and 5.042 Å at 90.0°, 90.0° and 90.0°), with a face of 5.042 × 5.215 Å at 90.0°. Energies are on a 2×2 k-mesh that is shifted off Γ. Levels are on a 2×2 one with Γ, which can miss a band's edge, and so are HSE06's energies, as differences from r²SCAN+rVV10's. One-shot HSE06 is HSE06's energy and levels on r²SCAN+rVV10's orbitals, without self-consistency. There is no vibrational energy, substrate or electrode. The learned potential PET-MAD, with an electrostatic term of ours, relaxed 372 arrangements of a face on 1 cut between the layers of cations, with the inside held, and then 19 whole films. It also relaxed 11 starts made from the forms that like films take at another thickness or strain, in a smaller cell or in a like compound. With steps from PET-MAD, r²SCAN+rVV10 relaxed 4 structures, and this is the lowest that keeps the phase. The others ended +0.02, +0.14 and -1.61 eV from it. No larger cell was searched, and no other phase unless this film or a like one fell into it. Every atom was free, with no symmetry. The other functionals' values are single points on that structure and on its crystal's. By our own marks, a film keeps its phase if at most a twentieth of its middle layers' bonds break, as few are new, and as vectors they lie within 0.35 Å of the crystal's on average. A bond that moves by over 1.2 Å counts as broken.", "known_errors": ["r²SCAN+rVV10's bare surface energies, as means over Wulff shapes, against 17 measured on oxides, nearly all by calorimetry on powders: 28% off on average (our mark is 25%), and 7 are too large in size; the changes between them are 79% off (mark 50%), and 37 of 49 go the right way. This missed our marks. The measurements disagree too: monoclinic ZrO2 has 3.45 J/m² by its heat of solution (Radha et al., 2009), and 1.93 by that of adsorbing water (Drazin and Castro, 2015).", "r²SCAN+rVV10's shifts of the outer atoms, against 18 from diffraction on TiO2, Al2O3, MgO and ZnO: 64% off on average (our mark is 40%), and 12 are too large in size; 16 of 18 have the right sign. This missed our marks.", "The crystals' ionisation energies in HSE06, one-shot or self-consistent, against 9 from photoemission on oxides and GaN: 7% off on average (our mark is 10%), and 3 are too large in size; the changes between them are 71% off (mark 50%), and 24 of 27 go the right way. This missed our marks.", "A search with twice the effort, from another seed, found a lower form, by over 0.02 J/m², in 0 of 40 bare films that keep their phase. The largest gain was 0.00 J/m², or 0% of their mean surface energy.", "The records give the forms so found, but a film with no such start may have missed as much.", "In PBEsol, Quantum ESPRESSO's energies for each area differ from VASP's by 1.1% on average, in 82 of our bare films.", "On average over the 348 of our bare HfO2 films that had both, one-shot HSE06 differs from self-consistent HSE06 by 0.3% in the energy for each area, +0.05 eV (+0.6%) in the ionisation energy and +0.13 eV (+2.5%) in the gap.", "Another code, our DFT code, with its own PAW files, puts the polar, antipolar and tetragonal crystals' r²SCAN+rVV10 energies over the monoclinic's within 2.1 meV per cation of VASP's, and within 3.5%."], "doubts": ["Some of these results are doubtful; see the notes after them."], "thickness_at_the_crystal's_density_nm": 1.25, "r²SCAN+rVV10_phase": "Of the 28 bonds that its middle has as cut, it has broken 0, and it has made 0 new. As vectors they lie 0.05 Å from the crystal's. The coordination there is 6.9. So it keeps its phase. It is only metastable, as another film that was found lies 1.61 eV a cell (161 meV per cation) lower in r²SCAN+rVV10, at the same lattice. Of the 28 bonds that that one's middle has as cut, it has broken 8, and it has made 3 new. As vectors they lie 0.87 Å from the crystal's. The coordination there is 6.5. So it has left its phase, as it was cut. Of the compound's crystals that we calculated, each turned and strained to fit, the nearest to its middle is monoclinic (P2₁/c), with the atoms a root-mean-square 0.11 Å off, and the next is non-polar orthorhombic (Pbcn), at 0.36 Å.", "energies": {"about": "The film's energy over that of its crystal, for the area of its two faces, so it's their mean.", "surface_energy_J_per_m2": {"r²SCAN+rVV10": 2.454, "r²SCAN": 2.176, "PBEsol": 2.04, "LDA": 2.316, "one-shot HSE06": 2.007, "HSE06": 2.0, "spread_as_percent_of_the_main_value": 19}, "the_compound's_usual_phase": "monoclinic (P2₁/c)", "the_film's_energy_over_that_phase's_crystal_meV_per_cation": {"r²SCAN+rVV10": 829.5, "r²SCAN": 758.2, "PBEsol": 711.8, "LDA": 789.0, "one-shot HSE06": 715.7, "HSE06": 714.2}, "its_own_crystal's_part_of_that_meV_per_cation": {"r²SCAN+rVV10": 24.0, "r²SCAN": 44.1, "PBEsol": 42.3, "LDA": 28.9, "one-shot HSE06": 56.9, "HSE06": 57.8}}, "r²SCAN+rVV10_stress": {"about": "The film's stress beyond its crystal's, as the mean of its two faces. It's positive where a face would shrink, and x is along the cell's first axis.", "surface_stress_N_per_m": {"xx": 1.0, "yy": 1.59, "xy": 2.4}}, "levels_eV": {"the_top's_vacuum_over_the_bottom's": {"r²SCAN+rVV10": 0.23, "r²SCAN": 0.23, "PBEsol": 0.19, "LDA": 0.2, "HSE06": 0.26}, "about_the_edges": "Against the vacuum beside each face. The film's own edges are its last filled and first empty levels, wherever in the film they lie. The crystal's edges are those of the bulk, placed by the mean potential at the middle layers' cations, so they leave out surface states and confinement.", "the_film's_own_edges": {"r²SCAN+rVV10": {"top": {"ionisation_energy": 7.45, "electron_affinity": 3.15}, "bottom": {"ionisation_energy": 7.21, "electron_affinity": 2.91}, "gap": 4.3}, "one-shot HSE06": {"top": {"ionisation_energy": 8.19, "electron_affinity": 2.7}, "bottom": {"ionisation_energy": 7.95, "electron_affinity": 2.45}, "gap": 5.5}, "HSE06": {"top": {"ionisation_energy": 8.17, "electron_affinity": 2.77}, "bottom": {"ionisation_energy": 7.9, "electron_affinity": 2.51}, "gap": 5.39}}, "the_crystal's_edges": {"r²SCAN+rVV10": {"top": {"ionisation_energy": 7.98, "electron_affinity": 3.05}, "bottom": {"ionisation_energy": 7.73, "electron_affinity": 2.81}, "gap": 4.92}, "one-shot HSE06": {"top": {"ionisation_energy": 8.74, "electron_affinity": 2.55}, "bottom": {"ionisation_energy": 8.49, "electron_affinity": 2.31}, "gap": 6.18}, "HSE06": {"top": {"ionisation_energy": 8.73, "electron_affinity": 2.64}, "bottom": {"ionisation_energy": 8.46, "electron_affinity": 2.38}, "gap": 6.09}}}, "r²SCAN+rVV10_structure": {"about": "Coordinations are Hoppe's effective ones, with their weighted bond lengths. An anion's charge is Bader's, with its hydrogens'. A face's anions are those down to 1.2 Å under its outer layer of cations.", "space_group_within_0.05_A": "P1", "its_cut_leaves_two_like_faces": false, "the_crystal": {"coordination": 6.9, "bond_A": 2.132, "bader_charge_e": 2.66, "anions": ["8 O on 3 cations at 2.10 Å, -1.32 e", "8 O on 4 cations at 2.17 Å, -1.34 e"]}, "layers_of_cations_from_the_top": {"coordination": [5.4, 6.8, 6.9, 6.9, 4.9], "bond_A": [2.075, 2.129, 2.133, 2.137, 2.056], "bader_charge_e": [2.57, 2.65, 2.66, 2.64, 2.59]}, "spacings_between_them_A": [2.248, 2.693, 2.275, 2.827], "their_changes_from_the_crystal's_percent": [-2.3, 0.2, -1.1, 5.1], "each_face's_anions_and_any_foreign_ones_inside": {"top": ["2 O on 2 cations at 1.98 Å, -1.23 e", "2 O on 4 cations at 2.21 Å, -1.36 e"], "bottom": ["2 O on 2 cations at 2.02 Å, -1.28 e", "2 O on 3 cations at 2.07 Å, -1.29 e"]}, "cell_A": [[5.042, 0.0, 0.0], [0.0, 5.215, 0.0], [0.0, 0.0, 25.9]], "fractional_positions": {"O": "0.9037 0.3501 0.7299; 0.4037 0.1524 0.7299; 0.9924 0.7715 0.6607; 0.4926 0.7308 0.6606; 0.0052 0.2477 0.6370; 0.5053 0.2543 0.6369; 0.1261 0.6249 0.5693; 0.6259 0.8759 0.5688; 0.1284 0.1225 0.5372; 0.6305 0.3772 0.5370; 0.4973 0.7590 0.4674; 0.0008 0.7408 0.4671; 0.0002 0.2680 0.4473; 0.4958 0.2370 0.4469; 0.8549 0.8981 0.3806; 0.3889 0.6384 0.3757; 0.3580 0.0948 0.3388; 0.8433 0.4777 0.3366; 0.8761 0.0366 0.2720; 0.3754 0.5806 0.2701", "Hf": "0.7331 0.0662 0.6920; 0.2329 0.4361 0.6920; 0.2512 0.9568 0.6052; 0.7511 0.5457 0.6052; 0.2537 0.4612 0.5017; 0.7526 0.0389 0.5007; 0.7401 0.5425 0.4147; 0.2359 0.9561 0.4121; 0.6235 0.8107 0.3115; 0.1253 0.3148 0.2970"}}, "notes_on_the_results": {"doubts": ["Any faces with which it leaves its phase are passed over, so its faces needn't be those that it has at other thicknesses.", "No barrier towards the lower film was calculated, so this one may only rest on a shoulder on the way there."]}, "run_times": ["a crystal's r²SCAN+rVV10 relaxation in VASP, with steps from PET-MAD, 3 runs (12 to 24 atoms): 415 to 482 s each on 16 vCPUs (AMD EPYC).", "a search of the faces with the learned potential PET-MAD, 2 runs (30 atoms): 212 to 607 s each on 16 vCPUs (AMD EPYC, Intel Xeon).", "a film's r²SCAN+rVV10 relaxation in VASP, with steps from PET-MAD, 4 runs (30 atoms): 383 to 622 s each on 16 vCPUs (AMD EPYC, Intel Xeon).", "relaxations with the learned potential PET-MAD, 2 runs (30 atoms): 46 to 66 s each on 8 vCPUs (AMD EPYC, Intel Xeon).", "a film's single points in VASP, in r²SCAN+rVV10, r²SCAN, PBEsol and the LDA, with Bader's charges by critic2 (30 atoms): 422 s on 16 vCPUs (AMD EPYC).", "a film's one-shot HSE06 single point in VASP, after one in r²SCAN+rVV10 (30 atoms): 300 s on 16 vCPUs (AMD EPYC).", "a film's HSE06 single point in VASP, after one in r²SCAN+rVV10 (30 atoms): 1,421 s on 16 vCPUs (AMD EPYC).", "a crystal's single points in VASP, in r²SCAN+rVV10, r²SCAN, PBEsol and the LDA, with Bader's charges by critic2 (24 atoms): 301 s on 8 vCPUs (AMD EPYC).", "a crystal's one-shot HSE06 single point in VASP, after one in r²SCAN+rVV10, 2 runs (24 atoms): 127 to 238 s each on 16 vCPUs (AMD EPYC, Intel Xeon).", "a crystal's HSE06 single point in VASP, after one in r²SCAN+rVV10, 3 runs (12 to 24 atoms): 583 to 3,796 s each on 32 vCPUs (AMD EPYC).", "a crystal's single points in VASP, in r²SCAN+rVV10, r²SCAN, PBEsol and the LDA, with Bader's charges by critic2, 2 runs (12 to 24 atoms): 176 to 325 s each on 16 vCPUs (AMD EPYC).", "a crystal's one-shot HSE06 single point in VASP, after one in r²SCAN+rVV10 (12 atoms): 135 s on 8 vCPUs (AMD EPYC).", "a crystal's r²SCAN+rVV10 relaxation in VASP, with steps from PET-MAD, 6 runs (12 atoms): 264 to 519 s each on 8 vCPUs (AMD EPYC)."]}